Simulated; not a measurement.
{"formula": "Ti5Zn3", "space_group": "P4/mmm", "property": "electric field gradients and quadrupole couplings", "method": {"name": "r²SCAN", "program": "dft", "known_error": "In our tests on 74 crystals, none a known magnet or with a U, 83 quadrupole couplings lay typically 10% from the measured ones, but small ones can be far off, and in four salts with nearly degenerate d orbitals Fe's Mössbauer splittings were mostly 1.6 to 3 times too large."}, "notes": ["The gradients are for atoms at rest. Vzz is the tensor's principal value of largest size. A coupling is the size of eQVzz/h, for the isotope's tabulated quadrupole moment Q (Stone, IAEA, INDC(NDS)-0833, 2021). A site's number counts its element's sites in the structure's order.", "The gradients are those of the magnetic state, whose order, uneven filling of the orbitals or slight distortion can give a site a gradient or an asymmetry that the structure's symmetry forbids. Where it makes a site's atoms differ, the largest is given. An NQR line leaves out the hyperfine field of that order, which would split it.", "The remaining notes are on the crystal's structure and ground state.", "r²SCAN can give a metal moments that are too large, or that the real one lacks, and can choose the wrong order."], "caution": "Some of these results are doubtful; see the notes after them.", "structure": {"cell": {"a": 2.984, "c": 14.297}, "sites": [["Ti", "1a", 0, 0, 0], ["Ti", "2g", 0, 0, 0.2472], ["Ti", "2h", 0.5, 0.5, 0.3765], ["Zn", "1b", 0, 0, 0.5], ["Zn", "2h", 0.5, 0.5, 0.1232]], "relaxed_in": "r²SCAN", "starting_structure": "a calculated one from the Alexandria database"}, "values": {"sites": {"Ti1": {"Vzz_1e21_V_per_m2": 0.85, "asymmetry": 0.0, "isotope": "49Ti", "quadrupole_coupling_size_MHz": 5.06, "highest_NQR_line_MHz": 1.08}, "Ti2": {"Vzz_1e21_V_per_m2": 1.08, "asymmetry": 0.0, "isotope": "49Ti", "quadrupole_coupling_size_MHz": 6.43, "highest_NQR_line_MHz": 1.38}, "Ti3": {"Vzz_1e21_V_per_m2": 0.86, "asymmetry": 0.0, "isotope": "49Ti", "quadrupole_coupling_size_MHz": 5.14, "highest_NQR_line_MHz": 1.1}, "Zn1": {"Vzz_1e21_V_per_m2": -1.27, "asymmetry": 0.0, "Vzz_axis": "along c", "isotope": "67Zn", "quadrupole_coupling_size_MHz": 3.76, "highest_NQR_line_MHz": 1.13}, "Zn2": {"Vzz_1e21_V_per_m2": -1.92, "asymmetry": 0.0, "Vzz_axis": "along c", "isotope": "67Zn", "quadrupole_coupling_size_MHz": 5.68, "highest_NQR_line_MHz": 1.7}}}, "ground_state": {"method": "r²SCAN", "program": "dft", "energy_above_hull_meV_per_atom": 3, "magnetic_order": "ferromagnetic", "kind_of_order_is_decided_in_this_method": false}, "notes_on_the_results": {"notes": ["At Ti1, Ti2 and Ti3, a coarser mesh of k-points may change the gradient by up to a quarter, or by 0.04 × 10²¹ V/m² where it is small.", "The remaining notes are on the crystal's structure and ground state.", "The magnetic order is undecided, since the lowest states are too close to rank with confidence."]}, "run_times": {"this_property": ["r²SCAN single point with electric field gradients, 4 runs (8 atoms, spin-polarised): from 46 s (1,452 k-points) to 88 s (2,888 k-points) on 16 vCPUs (AMD EPYC), summing to 4.2 min."]}}